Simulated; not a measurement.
{"material": "Cu₃Au(111) on HfC(110) (rock salt structure)", "family": "metal films on conducting carbides and nitrides", "design": {"metal": "Cu3Au(111)", "substrate": "HfC(110)"}, "interface": "Cu₃Au(111) on HfC(110) (rock salt structure)", "metal_structure": "L1₂", "model": "A clean film on a clean face, at 0 K. It is strained to a common cell with at least six of its atoms to a layer, and never to a smaller one or a multiple of that, even where the two lattices match, so it usually meets the face at many different sites. The work of adhesion is the work to part them, or twice the metal's surface energy if that is less. The contact angle follows from it by the Young–Dupré equation.", "method": "r²SCAN+rVV10 with PAW at 450 eV, in the DFT code. The learned potential PET-MAD searched for the face's reconstruction and the film's placing, and DFT relaxed the lowest that it found, with the ceramic's lower half held and the film's outer layers rigid. There is no dipole correction. The ceramic's surface energy is that of the lowest reconstruction that PET-MAD found in short searches of the face's smallest cell and of larger ones, by r²SCAN+rVV10, with its own PAW datasets and a smooth cutoff centred on 390 eV. It was relaxed on the slab's top, and the underside's share was taken off, so that the value is for a slab with it on both faces. A longer search might lower it. Each material's crystal, the ceramic's surface energy, the metal's and an insulator's band edges were calculated once beforehand, and aren't among this design's timed runs. The crystals and edges are from the DFT code, and a surface energy whose method isn't given above is from the DFT code.", "check_against_measurements": {"summary": "The work of adhesion was compared with published wetting, mostly read at second hand (Samsonov 1980, Xiao 1996, Nicholas 1998, Frage 2002, and others). Nearly all is of liquid drops, whose works were divided by 0.78, the median ratio of the liquids' measured tensions to the calculated surface energies. Only six pairs on these crystals were scored, too few for a verdict. Changes between Ag, Cu, Co and Ni on TiN were 0.89 J/m² off, against 1.68 for predicting none. The one change of substrate was 2.7 J/m² off, against a single doubtful angle for Co on ZrN, so the least change is supported only for a change of metal. On TiN and TiC, Ag, Cu, Co and Sn came out 0.5 to 1.2 J/m² too high. Pairs that reacted in the laboratory or were disputed were left out, though some are allowed here, such as Co on TiC. The angle was not scored, and the height is unchecked. Those six are all on the rock salt structure. Two that were found later, Cu on Mo₂C and Ag on Ti₂SnC, were missed by 0.1 and 0.2 J/m². The second was calculated to wet fully, so its value is just twice silver's surface energy. The other structures are unchecked, as are films of Sb, Bi and compounds.", "properties": {"work of adhesion": {"bar": "missed, with an error in a change of 1.30 J/m² where at most 0.45 was allowed, on 4 independent changes where 8 were needed", "least_change_taken_as_resolved": "1.5 J/m²"}}}, "warnings": ["The film is perfectly ordered, and none of its elements is let gather at a face. Its contact angle is only formal."], "caution": "Some of these results are doubtful; see the notes after them.", "work_of_adhesion_J_per_m2": null, "work_to_part_J_per_m2": null, "work_to_part_before_sides_relax_J_per_m2": null, "work_to_part_by_PET_MAD_J_per_m2": null, "given_back_as_sides_relax_J_per_m2": null, "contact_angle_degrees": null, "metal_surface_energy_J_per_m2": 1.63, "ceramic_surface_energy_mean_of_both_faces_J_per_m2": 3.9, "first_layer_above_highest_ceramic_atom_angstrom": 1.95, "first_layer_to_nearest_ceramic_atom": {"Au–C": {"least_angstrom": 3.54, "mean_angstrom": 3.57, "film_atoms": 4, "film_atoms_near_the_least": 4, "near_means_within_angstrom": 0.35}, "Au–Hf": {"least_angstrom": 2.75, "mean_angstrom": 2.78, "film_atoms": 4, "film_atoms_near_the_least": 4, "near_means_within_angstrom": 0.35}, "Cu–C": {"least_angstrom": 1.92, "mean_angstrom": 2.4, "film_atoms": 12, "film_atoms_near_the_least": 8, "near_means_within_angstrom": 0.35}, "Cu–Hf": {"least_angstrom": 2.7, "mean_angstrom": 2.95, "film_atoms": 12, "film_atoms_near_the_least": 8, "near_means_within_angstrom": 0.35}}, "in_the_top_angstrom_of_a_cell_of_the_bare_face": "1 C and 1 Hf, for the reconstruction under the film", "area_angstrom2": 91.0, "film_principal_strains": [0.0174, -0.0654], "angle_as_laid_between_film_shortest_in_plane_bond_and_face_shortest_repeat_degrees": 0.0, "k_mesh": [3, 3, 1], "crystals": ["Cu₃Au is indexed in Pm-3m, with a = 3.716 Å, as DFT relaxed it. It started from the Crystallography Open Database's entry 9013496, which PET-MAD relaxed first."], "structure_relaxed_by_PET_MAD": {"cell_angstrom": [[0.0, 9.26, 0.0], [-9.822, 0.0, 0.0], [0.0, 0.0, 26.347]], "elements": ["C", "C", "C", "C", "C", "C", "Hf", "Hf", "Hf", "Hf", "Hf", "Hf", "C", "C", "C", "C", "C", "C", "Hf", "Hf", "Hf", "Hf", "Hf", "Hf", "C", "C", "C", "C", "C", "C", "Hf", "Hf", "Hf", "Hf", "Hf", "Hf", "C", "C", "C", "C", "C", "C", "Hf", "Hf", "Hf", "Hf", "Hf", "Hf", "C", "C", "C", "C", "C", "C", "Hf", "Hf", "Hf", "Hf", "Hf", "Hf", "Cu", "Cu", "Cu", "Cu", "Cu", "Cu", "Cu", "Cu", "Cu", "Cu", "Cu", "Cu", "Au", "Au", "Au", "Au", "Cu", "Cu", "Cu", "Cu", "Cu", "Cu", "Cu", "Cu", "Cu", "Cu", "Cu", "Cu", "Au", "Au", "Au", "Au", "Cu", "Cu", "Cu", "Cu", "Cu", "Cu", "Cu", "Cu", "Cu", "Cu", "Cu", "Cu", "Au", "Au", "Au", "Au", "Cu", "Cu", "Cu", "Cu", "Cu", "Cu", "Cu", "Cu", "Cu", "Cu", "Cu", "Cu", "Au", "Au", "Au", "Au"], "positions_angstrom": [[-6.548, 2.315, 5.5], [-6.548, 6.945, 5.5], [-3.274, 2.315, 5.5], [-3.274, 6.945, 5.5], [-9.822, 2.315, 5.5], [-9.822, 6.945, 5.5], [-6.548, 0.001, 5.58], [-6.548, 4.631, 5.58], [-3.274, 0.001, 5.58], [-3.274, 4.631, 5.58], [-0.0, 0.001, 5.58], [-0.0, 4.631, 5.58], [-4.912, 0.001, 7.022], [-4.912, 4.631, 7.022], [-1.638, 0.001, 7.022], [-1.638, 4.631, 7.022], [-8.186, 0.001, 7.022], [-8.186, 4.631, 7.022], [-4.911, 2.316, 7.056], [-4.911, 6.946, 7.056], [-1.637, 2.316, 7.056], [-1.637, 6.946, 7.056], [-8.185, 2.316, 7.056], [-8.185, 6.946, 7.056], [-6.548, 2.315, 8.716], [-6.548, 6.945, 8.716], [-3.274, 2.315, 8.716], [-3.274, 6.945, 8.716], [0.0, 2.315, 8.716], [0.0, 6.945, 8.716], [-6.548, 0.0, 8.716], [-6.548, 4.63, 8.716], [-3.274, 0.0, 8.716], [-3.274, 4.63, 8.716], [0.0, 0.0, 8.716], [0.0, 4.63, 8.716], [-4.924, 0.008, 10.39], [-4.907, 4.624, 10.418], [-1.636, -0.002, 10.388], [-1.641, 4.628, 10.388], [-8.192, -0.006, 10.418], [-8.175, 4.638, 10.389], [-4.921, 2.323, 10.417], [-4.906, 6.939, 10.316], [-1.637, 2.314, 10.306], [-1.638, 6.944, 10.306], [-8.192, 2.309, 10.316], [-8.176, 6.953, 10.416], [-6.557, 2.313, 12.017], [-6.539, 6.944, 12.018], [-3.286, 2.318, 11.979], [-3.255, 6.941, 11.906], [-9.84, 2.309, 11.906], [-9.81, 6.946, 11.978], [-6.55, 0.002, 11.951], [-6.547, 4.632, 11.952], [-3.282, 0.018, 11.901], [-3.257, 4.612, 11.976], [-0.017, -0.018, 11.976], [0.007, 4.649, 11.901], [-6.899, 16.084, 14.092], [-13.631, 11.41, 13.952], [-11.491, 16.194, 13.01], [-8.277, 11.644, 13.014], [-9.291, 16.045, 13.95], [-6.2, 11.452, 14.09], [-14.645, 16.274, 13.014], [-11.431, 11.567, 13.011], [-8.11, 13.833, 14.297], [-4.991, 9.2, 14.296], [-13.047, 15.84, 14.757], [-9.876, 11.213, 14.756], [-8.068, 9.252, 14.336], [-5.035, 13.883, 14.335], [-11.837, 9.202, 14.349], [-11.082, 13.834, 14.352], [-6.489, 10.051, 16.39], [-14.011, 14.664, 16.67], [-11.401, 10.246, 16.595], [-9.063, 14.787, 16.378], [-8.922, 10.034, 16.668], [-6.62, 14.682, 16.39], [-13.869, 10.16, 16.377], [-11.53, 14.876, 16.596], [-7.754, 7.724, 16.448], [-5.353, 12.356, 16.448], [-12.662, 8.018, 16.657], [-10.268, 12.644, 16.658], [-7.821, 12.34, 16.342], [-5.285, 7.711, 16.342], [-12.706, 12.468, 16.298], [-10.223, 7.836, 16.301], [-9.01, 8.668, 18.701], [-6.554, 13.298, 18.701], [-13.921, 8.668, 18.701], [-11.466, 13.298, 18.701], [-6.554, 8.668, 18.701], [-13.921, 13.298, 18.701], [-11.466, 8.668, 18.701], [-9.01, 13.298, 18.701], [-7.782, 10.983, 18.701], [-5.327, 15.614, 18.701], [-12.693, 10.983, 18.701], [-10.238, 15.614, 18.701], [-7.782, 15.614, 18.702], [-5.327, 10.983, 18.702], [-12.693, 15.614, 18.702], [-10.238, 10.983, 18.702], [-6.554, 16.385, 20.847], [-13.921, 11.755, 20.847], [-11.466, 16.385, 20.847], [-9.01, 11.755, 20.847], [-9.01, 16.385, 20.847], [-6.554, 11.755, 20.847], [-13.921, 16.385, 20.847], [-11.466, 11.755, 20.847], [-7.782, 14.07, 20.847], [-5.327, 9.44, 20.847], [-12.693, 14.07, 20.847], [-10.238, 9.44, 20.847], [-7.782, 9.44, 20.847], [-5.327, 14.07, 20.847], [-12.693, 9.44, 20.847], [-10.238, 14.07, 20.847]]}, "structure_relaxed_by_DFT": {"cell_angstrom": [[0.0, 9.26, 0.0], [-9.822, 0.0, 0.0], [0.0, 0.0, 26.347]], "elements": ["C", "C", "C", "C", "C", "C", "Hf", "Hf", "Hf", "Hf", "Hf", "Hf", "C", "C", "C", "C", "C", "C", "Hf", "Hf", "Hf", "Hf", "Hf", "Hf", "C", "C", "C", "C", "C", "C", "Hf", "Hf", "Hf", "Hf", "Hf", "Hf", "C", "C", "C", "C", "C", "C", "Hf", "Hf", "Hf", "Hf", "Hf", "Hf", "C", "C", "C", "C", "C", "C", "Hf", "Hf", "Hf", "Hf", "Hf", "Hf", "Cu", "Cu", "Cu", "Cu", "Cu", "Cu", "Cu", "Cu", "Cu", "Cu", "Cu", "Cu", "Au", "Au", "Au", "Au", "Cu", "Cu", "Cu", "Cu", "Cu", "Cu", "Cu", "Cu", "Cu", "Cu", "Cu", "Cu", "Au", "Au", "Au", "Au", "Cu", "Cu", "Cu", "Cu", "Cu", "Cu", "Cu", "Cu", "Cu", "Cu", "Cu", "Cu", "Au", "Au", "Au", "Au", "Cu", "Cu", "Cu", "Cu", "Cu", "Cu", "Cu", "Cu", "Cu", "Cu", "Cu", "Cu", "Au", "Au", "Au", "Au"], "positions_angstrom": [[-6.548, 2.315, 5.5], [-6.548, 6.945, 5.5], [-3.274, 2.315, 5.5], [-3.274, 6.945, 5.5], [-9.822, 2.315, 5.5], [-9.822, 6.945, 5.5], [-6.548, 0.001, 5.58], [-6.548, 4.631, 5.58], [-3.274, 0.001, 5.58], [-3.274, 4.631, 5.58], [-0.0, 0.001, 5.58], [-0.0, 4.631, 5.58], [-4.912, 0.001, 7.022], [-4.912, 4.631, 7.022], [-1.638, 0.001, 7.022], [-1.638, 4.631, 7.022], [-8.186, 0.001, 7.022], [-8.186, 4.631, 7.022], [-4.911, 2.316, 7.056], [-4.911, 6.946, 7.056], [-1.637, 2.316, 7.056], [-1.637, 6.946, 7.056], [-8.185, 2.316, 7.056], [-8.185, 6.946, 7.056], [-6.548, 2.315, 8.716], [-6.548, 6.945, 8.716], [-3.274, 2.315, 8.716], [-3.274, 6.945, 8.716], [0.0, 2.315, 8.716], [0.0, 6.945, 8.716], [-6.548, 0.0, 8.716], [-6.548, 4.63, 8.716], [-3.274, 0.0, 8.716], [-3.274, 4.63, 8.716], [0.0, 0.0, 8.716], [0.0, 4.63, 8.716], [-4.922, 0.006, 10.373], [-4.91, 4.626, 10.402], [-1.637, -0.0, 10.369], [-1.637, 4.63, 10.369], [-8.186, -0.004, 10.402], [-8.174, 4.636, 10.373], [-4.916, 2.322, 10.37], [-4.908, 6.938, 10.298], [-1.64, 2.315, 10.289], [-1.635, 6.945, 10.29], [-8.189, 2.308, 10.298], [-8.181, 6.952, 10.37], [-6.551, 2.313, 12.003], [-6.546, 6.944, 12.002], [-3.301, 2.323, 11.962], [-3.256, 6.94, 11.896], [-9.841, 2.31, 11.897], [-9.796, 6.953, 11.964], [-6.542, -0.003, 11.938], [-6.555, 4.627, 11.937], [-3.286, 0.013, 11.888], [-3.262, 4.616, 11.959], [-0.013, -0.014, 11.959], [0.011, 4.644, 11.888], [-6.9, 16.089, 14.06], [-13.638, 11.443, 13.924], [-11.476, 16.187, 12.988], [-8.271, 11.648, 13.005], [-9.284, 16.074, 13.928], [-6.198, 11.457, 14.062], [-14.649, 16.277, 13.004], [-11.444, 11.557, 12.986], [-8.124, 13.843, 14.288], [-4.972, 9.21, 14.288], [-13.039, 15.821, 14.722], [-9.884, 11.191, 14.722], [-8.052, 9.266, 14.316], [-5.048, 13.895, 14.316], [-11.845, 9.199, 14.332], [-11.075, 13.829, 14.333], [-6.482, 10.056, 16.372], [-14.008, 14.668, 16.634], [-11.411, 10.243, 16.564], [-9.061, 14.79, 16.369], [-8.92, 10.036, 16.634], [-6.624, 14.686, 16.371], [-13.868, 10.162, 16.369], [-11.518, 14.872, 16.565], [-7.758, 7.729, 16.402], [-5.35, 12.361, 16.404], [-12.666, 8.01, 16.602], [-10.264, 12.638, 16.603], [-7.817, 12.338, 16.316], [-5.29, 7.708, 16.317], [-12.706, 12.471, 16.243], [-10.224, 7.839, 16.246], [-9.009, 8.668, 18.647], [-6.554, 13.299, 18.647], [-13.92, 8.668, 18.647], [-11.465, 13.299, 18.647], [-6.554, 8.668, 18.647], [-13.92, 13.299, 18.647], [-11.465, 8.668, 18.647], [-9.009, 13.299, 18.647], [-7.781, 10.984, 18.647], [-5.326, 15.614, 18.647], [-12.692, 10.984, 18.647], [-10.237, 15.614, 18.647], [-7.781, 15.614, 18.647], [-5.326, 10.984, 18.647], [-12.692, 15.614, 18.647], [-10.237, 10.984, 18.647], [-6.554, 16.385, 20.792], [-13.92, 11.755, 20.792], [-11.465, 16.385, 20.792], [-9.009, 11.755, 20.792], [-9.009, 16.386, 20.792], [-6.554, 11.755, 20.792], [-13.92, 16.386, 20.792], [-11.465, 11.755, 20.792], [-7.781, 14.07, 20.792], [-5.326, 9.44, 20.792], [-12.692, 14.07, 20.792], [-10.237, 9.44, 20.792], [-7.781, 9.44, 20.792], [-5.326, 14.07, 20.792], [-12.692, 9.44, 20.792], [-10.237, 14.07, 20.792]]}, "notes_on_the_results": {"warnings": ["The first layer's atoms have moved sideways against one another by 0.8 Å in rms, so that layer has turned or rearranged under the rest of the film, and the results are for that structure.", "The first layer has been pulled out of shape. For 4 of its 12 Cu, the nearest atom of the film's other layers is 3.41 to 3.61 Å away, against 2.59 Å as it was laid. Parting the film just behind that layer wasn't calculated.", "The film wasn't laid on the reconstruction whose surface energy is given, but on a costlier one. On the lower one its height, its structure and any barrier could differ a good deal.", "In every placing that PET-MAD tried, some atom left its layer, so this interface is not abrupt."], "why_null": "Values of work_of_adhesion_J_per_m2, work_to_part_J_per_m2, work_to_part_before_sides_relax_J_per_m2, work_to_part_by_PET_MAD_J_per_m2, given_back_as_sides_relax_J_per_m2 and contact_angle_degrees that aren't known to be sound are left out."}, "run_times": ["search of a film's placings with PET-MAD (124 atoms): 128 s on 16 vCPUs (AMD EPYC).", "r²SCAN+rVV10 relaxation of a slab, 6 runs (60 to 124 atoms): 35 to 1,551 s each on 16 vCPUs (AMD EPYC)."]}